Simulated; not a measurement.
{"material": "amorphous Sb₁₂Te₄₉Se₃₉", "nominal_atomic_percent": {"Sb": 12.0, "Se": 39.0, "Te": 49.0}, "how_its_cells_were_made": "A learned potential (a NEP) cooled 6 melts of about 100 atoms (starting temperature 1200 K) at 0.7 K/ps, under 0.3 GPa, and another, PET-MAD, annealed them. VASP, in r²SCAN+rVV10 without spin, then relaxed each glass's atoms and volume at 0 K. The melts were cooled under a load, which was chosen to bring six trial glasses near their measured densities. So fast a quench leaves more disorder than a real glass has, and the composition may really crystallise or unmix.", "cell": "Number 1 of 6. One cell's values scatter about the glass's.", "atoms_in_the_cell": {"Sb": 12, "Se": 39, "Te": 49}, "structure": {"method": "A learned potential's quench, last relaxed in r²SCAN+rVV10 by our DFT code.", "cubic_cell_side_angstrom": 14.906, "positions_angstrom": {"Sb": [[5.16, 13.29, 6.71], [12.15, 6.93, 7.0], [1.79, 12.59, 5.0], [13.27, 2.5, 12.71], [11.44, 9.92, 4.57], [11.67, 11.05, 8.43], [4.39, 10.6, 2.93], [6.7, 3.46, 4.39], [7.24, 1.04, 7.86], [10.67, 3.87, 4.24], [1.46, 8.29, 11.23], [2.08, 10.45, 8.11]], "Se": [[1.72, 7.78, 2.54], [1.95, 7.9, 8.71], [14.13, 4.92, 14.72], [5.1, 4.2, 14.21], [11.2, 0.9, 13.37], [2.59, 13.64, 7.25], [14.86, 6.76, 5.74], [5.74, 11.43, 0.82], [12.99, 12.75, 6.2], [10.87, 7.39, 4.69], [2.52, 3.41, 4.22], [13.18, 9.31, 7.16], [6.44, 3.13, 9.27], [14.01, 1.03, 10.63], [2.28, 10.08, 5.45], [9.17, 5.18, 7.69], [13.69, 10.55, 0.33], [14.18, 11.17, 13.04], [4.73, 10.55, 8.2], [12.63, 6.13, 11.72], [8.17, 5.03, 2.88], [5.41, 1.0, 6.06], [4.96, 13.29, 12.35], [6.11, 13.92, 9.06], [0.02, 1.66, 14.42], [3.88, 13.16, 3.58], [10.58, 5.52, 0.7], [8.32, 13.46, 2.8], [12.07, 13.85, 1.56], [8.89, 2.03, 4.81], [14.1, 11.93, 9.68], [11.01, 9.72, 10.65], [11.55, 3.68, 1.77], [10.06, 9.92, 2.17], [3.66, 7.41, 12.32], [9.81, 7.79, 13.3], [8.86, 12.97, 6.61], [2.04, 10.92, 11.11], [13.8, 9.83, 3.44]], "Te": [[2.52, 7.29, 14.7], [8.22, 4.56, 0.22], [1.38, 13.3, 0.94], [3.88, 11.52, 13.94], [6.99, 10.68, 4.17], [9.93, 13.69, 10.04], [12.78, 1.88, 4.49], [2.66, 1.95, 8.9], [14.77, 13.9, 13.64], [13.75, 5.29, 9.4], [6.43, 6.2, 11.82], [0.78, 4.97, 11.4], [0.64, 4.64, 6.87], [10.0, 7.33, 8.92], [7.82, 9.31, 13.37], [7.59, 8.09, 3.23], [11.09, 11.59, 0.59], [11.62, 13.59, 12.21], [0.19, 4.34, 2.14], [3.02, 1.9, 2.29], [10.24, 13.42, 4.49], [3.82, 7.0, 5.43], [14.06, 13.89, 8.14], [13.5, 7.48, 0.0], [9.03, 10.42, 7.17], [6.53, 7.69, 9.58], [11.03, 0.83, 8.45], [1.57, 0.43, 10.91], [5.04, 5.52, 7.42], [13.17, 8.69, 11.63], [1.64, 10.26, 1.36], [14.04, 7.28, 2.84], [8.81, 0.89, 1.68], [5.89, 1.7, 2.21], [13.41, 2.7, 7.0], [4.68, 10.72, 10.81], [14.14, 13.42, 2.94], [8.02, 14.8, 14.14], [4.58, 2.24, 12.71], [5.37, 7.68, 1.59], [2.53, 4.37, 0.3], [10.53, 3.06, 10.05], [9.08, 5.41, 12.26], [7.46, 6.24, 6.14], [5.23, 0.09, 14.47], [8.06, 2.34, 11.11], [4.23, 5.43, 3.14], [3.26, 4.28, 10.32], [7.75, 10.14, 10.71]]}}, "density": {"method": "The volume that VASP's r²SCAN+rVV10 gave after the learned potential's quench.", "known_error": "It was about 4% under the measured density in 32 chalcogenide glasses and films.", "g_per_cm3": 5.41}, "thermal_conductivity": {"method": "Calculated by the harmonic theory of Allen and Feldman, in r²SCAN+rVV10 without spin, by our plane-wave PAW DFT code. That relaxed the cell's atoms again at its volume, to 0.003 eV/Å, and found its force constants by perturbation theory, at 300 eV and Γ. They were interpolated to 4×4×4 wavevectors. The long-ranged forces of the Born charges are left out in this cell, where the filled and empty levels at that k-point, which may be a defect's, lie within 0.5 eV, and the levels there are smeared by 0.05 eV. A mode's diffusivity sums its couplings to the others by the heat flux, and we gave that sum's delta function a Gaussian's standard deviation of 0.28 meV, which is four spacings of the lower half of the modes. The modes have Bose–Einstein statistics, and the structure is frozen at every temperature. Anharmonicity, the long free paths of sound waves, any electrons' heat and a film's interfaces are left out.", "known_error": "It usually reads low, and it failed its check on changes. For about 35 chalcogenide glasses and films at room temperature, it gave a median of about 0.75 of the measured value, and 0.6 to 1.15 for eight in ten. Most bulk selenides read about 0.7, as did Ge₂Sb₂Te₅, the best-measured film, while one laboratory's films and two Te-rich glasses mostly read high. It followed the changes among bulk Ge–Ga–Se glasses, but among like tellurides it did worse than assuming none. Other temperatures are unchecked, and many such glasses soften or crystallise below 600 K.", "at_300_k_w_per_m_k": 0.138, "along_x_y_and_z_at_300_k_w_per_m_k": [0.131, 0.133, 0.149], "by_temperature_w_per_m_k": {"100 K": 0.129, "150 K": 0.134, "200 K": 0.136, "250 K": 0.137, "300 K": 0.138, "400 K": 0.138, "500 K": 0.139, "600 K": 0.139}}, "run_times": ["r²SCAN+rVV10 relaxation, perturbation theory and Allen–Feldman sums in our DFT code (100 atoms): 2,838 s on 16 vCPUs (AMD EPYC)."]}